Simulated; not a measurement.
{"formula": "K2PbThTe4", "space_group": "P2/m", "property": "orbital make-up of the electronic states", "method": {"name": "r²SCAN+rVV10, with Löwdin's projections of the states", "program": "our DFT code", "known_error": "In our tests on 61 crystals, our DFT code and VASP agreed within 0.05 eV on a centre and 1 point on a share nine times in ten, but another choice of orbitals often changes a share by 10 to 60% of itself, and typically moves a centre by 0.1 eV, or by 0.3 for an early metal's d and 0.7 for a metal's p."}, "notes": ["Our DFT code projects the states on free atoms' orbitals, made orthogonal by Löwdin's method, and our own script averages over energy, so counts and shares are approximate.", "A shell's centre is the mean energy of the middle 80% of its filled states, over all its element's atoms, and its marks are the means around their 10% and 90% points. Its count includes its share of the bonds, so a formally empty shell has one too.", "The shares of the highest filled and the lowest empty state are means over any states that are degenerate with them. Those within 0.3 eV can differ, since a flatter band nearby can outweigh that state.", "In reality the 5f states of Th are much changed by spin–orbit coupling and by correlation, which are left out, so their figures are only a rough guide.", "The rest of the states lies in shells that aren't named, such as most elements' outer s, or in no orbital, as between the atoms. Most metals' empty p shells aren't projected on, so their neighbours' counts and shares take in part of that weight.", "The d shell of Th is wide enough to take in part of the neighbours' states, so its weight in the filled states can be too high.", "The f shell of Th is empty in the free atom, so its count is mixed in from other states, and its weight in the filled states depends much on the projection.", "r²SCAN puts the empty f levels of Th too low, so their share of the lowest empty states can be too high.", "These states are calculated without spin–orbit coupling, which would split Pb 6p, Te 5p, Th 5f and Th 6d.", "The remaining notes are on the crystal's structure and ground state.", "With spin–orbit coupling a gap in r²SCAN+rVV10 is usually too narrow, so it needn't be nearer the real one than the gap without."], "caution": "The crystal's structure or ground state is in some doubt; see the notes after the results.", "structure": {"cell": {"a": 8.063, "b": 4.633, "c": 8.455, "beta": 107.96}, "sites": [["K", "1a", 0, 0, 0], ["K", "1e", 0.5, 0.5, 0], ["Pb", "1f", 0, 0.5, 0.5], ["Th", "1g", 0.5, 0, 0.5], ["Te", "2m", 0.2523, 0, 0.7183], ["Te", "2n", 0.27, 0.5, 0.2835]], "relaxed_in": "r²SCAN+rVV10", "starting_structure": "a calculated one from the Alexandria database"}, "values": {"filled_shells": {"K 3p": {"electrons_per_atom": 6.0, "centre_eV": -13.71, "lower_mark_eV": -13.9, "upper_mark_eV": -13.5}, "Pb 6s": {"electrons_per_atom": 2.0, "centre_eV": -6.98, "lower_mark_eV": -9.7, "upper_mark_eV": -1.4}, "Pb 6p": {"electrons_per_atom": 1.7, "centre_eV": null, "lower_mark_eV": null, "upper_mark_eV": -1.2}, "Th 6d": {"electrons_per_atom": 2.4, "centre_eV": null, "lower_mark_eV": null, "upper_mark_eV": -0.9}, "Th 5f": {"electrons_per_atom": 0.6, "centre_eV": -1.0, "lower_mark_eV": -3.2, "upper_mark_eV": -0.4}, "Te 5s": {"electrons_per_atom": 1.7, "centre_eV": -10.06, "lower_mark_eV": -10.6, "upper_mark_eV": -8.7}, "Te 5p": {"electrons_per_atom": 4.7, "centre_eV": -1.54, "lower_mark_eV": -2.8, "upper_mark_eV": -0.5}}, "shares_within_0.3_eV_of_the_valence_band_top_percent": {"Te 5p": 76, "Pb 6s": 11, "Th 6d": 5, "Th 5f": 4, "Pb 6p": 1, "the rest": 2}, "shares_within_0.3_eV_of_the_conduction_band_bottom_percent": {"Th 6d": 72, "Te 5p": 7, "Th 5f": 7, "Te 5s": 1, "the rest": 13}, "shares_of_the_highest_filled_state_percent": {"Te 5p": 76, "Pb 6s": 15, "Th 5f": 6, "the rest": 2}, "shares_of_the_lowest_empty_state_percent": {"Th 6d": 78, "Te 5p": 5, "the rest": 16}}, "ground_state": {"method": "r²SCAN+rVV10", "program": "our DFT code", "energy_above_hull_meV_per_atom": 3, "magnetic_order": "none"}, "notes_on_the_results": {"notes": ["Part of Pb 6p lies far down, among the s bands, which pull its lower mark down to −9.5 eV, and can pull its centre too, which comes out at −2.91 eV, so neither is given as a value.", "Part of Th 6d lies far down, among the s bands, which pull its lower mark down to −9.2 eV, and can pull its centre too, which comes out at −2.64 eV, so neither is given as a value.", "Energies are from the valence-band top, and states are counted down to −12 eV, or −17 for K 3p, Pb 6s, Pb 6p, Th 6d, Te 5s and Te 5p. A shell may have gaps between its marks, so its centre is a mean and needn't be a level. Weight in a distant band can pull a mark far out, and the centre too.", "The highest energy at which K 3p holds most of the states is −13.45 eV, and the next band begins 2.40 eV above that.", "The remaining notes are on the crystal's structure and ground state.", "Spin–orbit coupling narrows the gap in r²SCAN+rVV10 little, if at all. In our tests on such compounds of Pb, Bi or Po, that gap was typically 20 to 30% narrower than HSE06's, which may itself be too wide."]}, "run_times": {"this_property": ["Our DFT code, r²SCAN+rVV10 single point with density of states (8 atoms, 72 k-points, 672-point k-mesh for the density of states): 42 s on 16 vCPUs (Intel Xeon)."]}}